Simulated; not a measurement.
{"formula": "Ba2PuO6", "space_group": "C2/m", "property": "band gap", "method": {"name": "HSE06, without phonons or spin–orbit coupling", "program": "dft", "known_error": "We have no test on such magnets, and in our tests on four magnetic dioxides of actinides HSE06 missed the measured gap by 0.3 eV on average."}, "notes": ["The least direct gap is taken within one spin.", "HSE06's band edges were sought on its k-mesh, at points where the ground state's bands lie at or near their edges, and where its own levels pointed to a narrower gap. So a place that symmetry doesn't fix is usually taken from those bands, and is only rough.", "HSE06 with spin–orbit coupling isn't set up here for magnets.", "Spin–orbit coupling, which is left out, splits a partly filled f shell, and may change this gap markedly.", "Coordinates of k are in the reciprocal axes of the conventional cell.", "The remaining notes are on the crystal's structure and ground state.", "A partly filled 5f shell has several states in r²SCAN, and a calculation can end in one that is up to 0.1 eV per atom above the lowest, with another gap and another ranking of the magnetic orders. An order of the 5f electrons can distort a crystal far more here than it really does: in our tests it strained a cubic one by 3.5%.", "r²SCAN puts the filled 5f levels of plutonium too high and the empty ones too low, so the real gap may be much wider than r²SCAN's, as it was by 1.5 to 2 eV in our tests of three dioxides.", "The ground state's two gaps alone don't show whether spin–orbit coupling has inverted the bands.", "r²SCAN can choose the wrong magnetic order, or give one to a crystal that really has none."], "caution": "Some of these results are doubtful; see the notes after them.", "structure": {"cell": {"a": 10.709, "b": 5.725, "c": 6.308, "beta": 125.24}, "sites": [["Ba", "4i", 0.2346, 0, 0.7299], ["Pu", "2a", 0, 0, 0], ["O", "4i", 0.2176, 0, 0.1379], ["O", "8j", 0.0474, 0.2304, 0.2641]], "relaxed_in": "r²SCAN", "starting_structure": "a calculated one from the Alexandria database"}, "values": {"band_gap_eV": 0.91, "gap_type": "indirect", "valence_top_at": "near k = (0.6, 0, 0.29)", "conduction_bottom_at": "near k = (0.52, 0, −0.46)", "least_direct_gap_eV": 0.94, "least_direct_gap_at": "near k = (0.52, 0, −0.46)", "band_gap_with_spin_orbit_eV": null}, "ground_state": {"method": "r²SCAN", "program": "dft", "energy_above_hull_meV_per_atom": 111, "band_gap_eV": 0.06, "band_gap_with_spin_orbit_eV": 0.07, "magnetic_order": "ferromagnetic"}, "notes_on_the_results": {"notes": ["At their nearest, the two edges' k-points lie 0.28 Å⁻¹ apart.", "Both edges belong to the minority spin.", "HSE06's state is the lower of two that were found with the d or f orbitals filled differently, by 11 meV per atom.", "The remaining notes are on the crystal's structure and ground state.", "The crystal's relaxation began in space group P4/mnc with 18 atoms in the primitive cell, and didn't keep that symmetry.", "The ground state's moments on plutonium are the spins alone, without the orbital moments that spin–orbit coupling brings. The real moments on plutonium, and their order, may be quite different, or they may vanish."]}, "run_times": {"this_property": ["HSE06 single point with band energies, 4 runs (9 atoms, 48 k-points, spin-polarised): from 2.6 min to 9.3 min (both of those: bands at 7 k-points) on 16 vCPUs (Intel Xeon), summing to 20 min.", "PBEsol+U single point, 5 runs (9 atoms, 16 k-points, spin-polarised): 10 to 14 s each on 4 vCPUs (Intel Xeon), summing to 62 s.", "PBEsol+U search for the lowest filling of the orbitals (9 atoms, 16 k-points, spin-polarised, light settings): 75 s on 4 vCPUs (Intel Xeon).", "Together these used 5.6 vCPU-hours."]}}